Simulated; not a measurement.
{"formula": "(H3O)UO2(HSeO3)(SeO4)", "space_group": "P2_1/c", "property": "orbital make-up of the electronic states", "method": {"name": "r²SCAN+rVV10, with Löwdin's projections of the states", "program": "our DFT code", "known_error": "In our tests on 61 crystals, our DFT code and VASP agreed within 0.05 eV on a centre and 1 point on a share nine times in ten, but another choice of orbitals often changes a share by 10 to 60% of itself, and typically moves a centre by 0.1 eV, or by 0.3 for an early metal's d and 0.7 for a metal's p."}, "notes": ["Our DFT code projects the states on free atoms' orbitals, made orthogonal by Löwdin's method, and our own script averages over energy, so counts and shares are approximate.", "A shell's centre is the mean energy of the middle 80% of its filled states, over all its element's atoms, and its marks are the means around their 10% and 90% points. Its count includes its share of the bonds, so a formally empty shell has one too.", "What a shell has below the lowest energy that is counted, as in the 2s bands of N, O and F, is left out, so its count can be short.", "Energies are from the valence-band top, and states are counted down to −12 eV. A shell may have gaps between its marks, so its centre is a mean and needn't be a level. Weight in a distant band can pull a mark far out, and the centre too.", "In reality the 5f states of U are much changed by spin–orbit coupling and by correlation, which are left out, so their figures are only a rough guide.", "The shares of the highest filled and the lowest empty state are means over any states that are degenerate with them. Those within 0.3 eV can differ, since a flatter band nearby can outweigh that state.", "The rest of the states lies in shells that aren't named, such as most elements' outer s, or in no orbital, as between the atoms. Most metals' empty p shells aren't projected on, so their neighbours' counts and shares take in part of that weight.", "The d shell of U is wide enough to take in part of the neighbours' states, so its weight in the filled states can be too high.", "These states are calculated without spin–orbit coupling, which would split Se 4p.", "The remaining notes are on the crystal's structure and ground state.", "Where empty 5f levels set the gap, that in r²SCAN+rVV10 can be far narrower than a hybrid functional's, and we haven't tested it against measurement.", "With spin–orbit coupling a gap in r²SCAN+rVV10 is usually too narrow, so it needn't be nearer the real one than the gap without."], "caution": "The crystal's structure or ground state is in some doubt; see the notes after the results.", "values": {"filled_shells": {"U 6d": {"electrons_per_atom": 1.7, "centre_eV": -3.18, "lower_mark_eV": -6.3, "upper_mark_eV": -1.8}, "U 5f": {"electrons_per_atom": 2.6, "centre_eV": -1.45, "lower_mark_eV": -3.6, "upper_mark_eV": -0.2}, "H 1s": {"electrons_per_atom": 0.4, "centre_eV": -7.67, "lower_mark_eV": -9.0, "upper_mark_eV": -4.7}, "Se 4p": {"electrons_per_atom": 1.8, "centre_eV": -5.02, "lower_mark_eV": -6.6, "upper_mark_eV": -1.9}, "O 2p": {"electrons_per_atom": 4.7, "centre_eV": -2.68, "lower_mark_eV": -7.0, "upper_mark_eV": -0.7}}, "shares_within_0.3_eV_of_the_valence_band_top_percent": {"O 2p": 67, "U 5f": 18, "Se 4p": 4, "the rest": 10}, "shares_within_0.3_eV_of_the_conduction_band_bottom_percent": {"U 5f": 93, "O 2p": 4, "Se 4p": 1, "U 6d": 1, "the rest": 1}, "shares_of_the_highest_filled_state_percent": {"O 2p": 68, "U 5f": 14, "Se 4p": 6, "the rest": 12}, "shares_of_the_lowest_empty_state_percent": {"U 5f": 93, "O 2p": 2, "Se 4p": 1, "the rest": 3}}, "structure": {"cell": {"a": 7.92, "b": 10.517, "c": 11.818, "beta": 121.04}, "sites": [["U", "4e", 0.1811, 0.201, 0.3008], ["H", "4e", 0.2682, 0.6075, 0.6582], ["H", "4e", 0.3332, -0.0158, 0.0781], ["H", "4e", 0.3335, 0.6682, 0.5614], ["H", "4e", 0.5144, 0.6752, 0.3727], ["Se", "4e", 0.2657, 0.5383, 0.2323], ["Se", "4e", 0.2907, 0.6299, 0.9167], ["O", "4e", 0.0745, 0.6852, 0.8801], ["O", "4e", 0.0972, 0.5704, 0.2731], ["O", "4e", 0.229, 0.1156, 0.1912], ["O", "4e", 0.1364, 0.2203, 0.9153], ["O", "4e", 0.2945, 0.0224, 0.45], ["O", "4e", 0.2582, 0.5954, 0.5703], ["O", "4e", 0.3152, 0.1157, 0.7644], ["O", "4e", 0.3449, 0.6612, 0.8036], ["O", "4e", 0.4856, 0.5874, 0.3841], ["O", "4e", 0.4486, 0.7068, 0.0543]], "relaxed_in": "r²SCAN+rVV10", "starting_structure": "a calculated one from the Materials Project"}, "ground_state": {"method": "r²SCAN+rVV10", "program": "our DFT code", "energy_above_hull_meV_per_atom": 7, "magnetic_order": "none"}, "notes_on_the_results": {"notes": ["The remaining notes are on the crystal's structure and ground state.", "The crystal's relaxation moved far from the starting structure.", "The ground state's band edges weren't searched for again with spin–orbit coupling, so its gap with that may be too wide."]}, "run_times": {"this_property": ["Our DFT code, r²SCAN+rVV10 single point with density of states (68 atoms, 36 k-points, 252-point k-mesh for the density of states): 6.5 min on 16 vCPUs (Intel Xeon)."]}}